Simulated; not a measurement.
{"formula": "LaSc3Ni8", "space_group": "P3m1", "property": "electric field gradients and quadrupole couplings", "method": {"name": "r²SCAN", "program": "our DFT code", "known_error": "In our tests on 74 crystals, 83 quadrupole couplings of various elements lay typically 10% from the measured ones, and within 25% four times in five, though small ones can be far off."}, "notes": ["The gradients are for atoms at rest. Vzz is the tensor's principal value of largest size. A coupling is the size of eQVzz/h, for the isotope's tabulated quadrupole moment Q (Stone, IAEA, INDC(NDS)-0833, 2021). A site's number counts its element's sites in the structure's order.", "The gradient at Ni1, Ni2, Ni3 and Ni4 is less sure than the known error says. In our repeats of gradients over 0.3 × 10²¹ V/m² that passed our other checks, our DFT code's and VASP's sizes differed by over a quarter at 17 of 48 sites of Ni and 12 of 44 of Ir, against 4% of all others."], "caution": "Some of these results are doubtful; see the notes after them.", "structure": {"cell": {"a": 4.928, "c": 8.099}, "sites": [["La", "1a", 0, 0, 0], ["Sc", "1a", 0, 0, 0.381], ["Sc", "1b", "1/3", "2/3", 0.4896], ["Sc", "1b", "1/3", "2/3", 0.8498], ["Ni", "1c", "2/3", "1/3", 0.4294], ["Ni", "1c", "2/3", "1/3", 0.9281], ["Ni", "3d", 0.499, 0.501, 0.1917], ["Ni", "3d", 0.8319, 0.1681, 0.6727]], "relaxed_in": "r²SCAN", "starting_structure": "a calculated one from the Alexandria database"}, "values": {"sites": {"La": {"Vzz_1e21_V_per_m2": -1.43, "asymmetry": 0.0, "isotope": "139La", "quadrupole_coupling_size_MHz": 7.11, "highest_NQR_line_MHz": 1.52}, "Sc1": {"Vzz_1e21_V_per_m2": 0.36, "asymmetry": 0.0, "Vzz_axis": "along c (towards a neighbouring La)", "isotope": "45Sc", "quadrupole_coupling_size_MHz": 1.94, "highest_NQR_line_MHz": 0.415}, "Sc2": {"Vzz_1e21_V_per_m2": -0.13, "asymmetry": 0.0, "Vzz_axis": "along c (towards a neighbouring Sc)", "isotope": "45Sc", "quadrupole_coupling_size_MHz": 0.673, "highest_NQR_line_MHz": 0.144}, "Sc3": {"Vzz_1e21_V_per_m2": 0.25, "asymmetry": 0.0, "Vzz_axis": "along c (towards a neighbouring Sc)", "isotope": "45Sc", "quadrupole_coupling_size_MHz": 1.31, "highest_NQR_line_MHz": 0.28}, "Ni1": {"Vzz_1e21_V_per_m2": -0.72, "asymmetry": 0.0, "isotope": "61Ni", "quadrupole_coupling_size_MHz": 2.8, "highest_NQR_line_MHz": 1.4}, "Ni2": {"Vzz_1e21_V_per_m2": -3.18, "asymmetry": 0.0, "isotope": "61Ni", "quadrupole_coupling_size_MHz": 12.4, "highest_NQR_line_MHz": 6.22}, "Ni3": {"Vzz_1e21_V_per_m2": -3.31, "asymmetry": 0.57, "isotope": "61Ni", "quadrupole_coupling_size_MHz": 13.0, "highest_NQR_line_MHz": 6.83}, "Ni4": {"Vzz_1e21_V_per_m2": -2.66, "asymmetry": 0.1, "isotope": "61Ni", "quadrupole_coupling_size_MHz": 10.4, "highest_NQR_line_MHz": 5.22}}}, "ground_state": {"method": "r²SCAN", "program": "our DFT code", "energy_above_hull_meV_per_atom": 59, "magnetic_order": "none"}, "notes_on_the_results": {"notes": ["At La, Ni1, Ni2, Ni3 and Ni4, a coarser mesh of k-points may change the gradient by up to a quarter, or by 0.04 × 10²¹ V/m² where it is small."]}, "run_times": {"this_property": ["Our DFT code, r²SCAN single point with electric field gradients (12 atoms, 1,352 k-points): 44 s on 16 vCPUs (Intel Xeon).", "Our DFT code, r²SCAN single point with electric field gradients (12 atoms, 600 k-points): 35 s on 4 vCPUs (AMD EPYC).", "Together these used 14 vCPU-minutes."]}}